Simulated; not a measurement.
{"formula": "CsTlSO4", "space_group": "Cmcm", "property": "refractive index and optical absorption", "method": {"name": "r²SCAN by independent particles, moved to HSE06's gap, without excitons, local fields, phonons or spin–orbit coupling", "program": "dft", "known_error": "In our tests on 54 crystals with direct gaps over 1.2 eV, it missed the refractive index measured below the gap by 3% on average, while Abbe numbers were about a quarter too high, and absorption near the edge was often only half the measured."}, "notes": ["If p, d or f levels of Tl form a band edge, spin–orbit coupling mixes them, which can shrink the spread between polarisations.", "The onsets share the error of HSE06's gap. In our tests on 56 compounds of Tl, Pb or Bi, HSE06 without spin–orbit coupling missed the measured gap by 0.5 eV on average, and was usually too wide.", "The remaining notes are on the crystal's structure and ground state.", "The gap in r²SCAN is typically 20 to 30% too narrow, by our tests.", "With spin–orbit coupling a gap in r²SCAN is usually too narrow, so it needn't be nearer the real one than the gap without."], "caution": "Some of these results are doubtful; see the notes after them.", "values": {"refractive_index_at_long_wavelengths": 1.73, "electronic_permittivity": 2.98, "refractive_index_at_589_nm": 1.75, "refractive_index_at_589_nm_by_polarisation": {"along a": 1.74, "along b": 1.76, "along c": 1.76}, "birefringence_at_long_wavelengths": 0.015, "birefringence_at_589_nm": 0.016, "abbe_number": 38, "onset_of_direct_absorption_at_1_per_μm_eV": 4.58, "onset_above_band_gap_eV": 0.05, "onset_of_direct_absorption_at_10_per_μm_eV": 5.85, "direct_absorption_at_589_nm_per_μm": 0, "efficiency_of_an_ideal_solar_cell_0.5_μm_thick_by_direct_absorption_percent": 0.0}, "structure": {"cell": {"a": 6.142, "b": 10.773, "c": 8.354}, "sites": [["Cs", "4c", 0, 0.3222, 0.25], ["Tl", "4a", 0, 0, 0], ["S", "4c", 0, 0.6648, 0.25], ["O", "8f", 0, 0.2557, 0.6054], ["O", "8g", 0.198, 0.5841, 0.25]], "relaxed_in": "r²SCAN", "starting_structure": "a calculated one from the Alexandria database"}, "ground_state": {"method": "r²SCAN", "program": "dft", "energy_above_hull_meV_per_atom": 33, "magnetic_order": "none"}, "notes_on_the_results": {"notes": ["Every transition is moved up by 0.88 eV, which makes the least direct gap 4.53 eV, as in HSE06. That is also its band gap.", "The transition across r²SCAN's least direct gap, at Γ, is allowed: its Kane energy 2|p|²/m is 1.25 eV, as a mean over polarisations (0.00 along a, 0.00 along b and 3.7 along c).", "Some polarisation reaches 1 per μm at 4.53 eV, and at 5.47 eV all of them do, a spread of 0.94 eV. By axis, it is first reached at 5.47 eV along a, 5.30 eV along b and 4.53 eV along c.", "Up to 12 eV, the mean ε₂, smoothed by 0.1 eV, has peaks of 3.3 at 8.0 eV and 2.0 at 10.3 eV.", "Spin–orbit coupling, which is left out, narrows the least direct gap by 0.29 eV, and may move the onsets by as much."]}, "run_times": {"this_property": ["HSE06 single point with band energies (14 atoms, 3×3×3 k-mesh, bands at 5 k-points): 11 s on 16 vCPUs (Intel Xeon).", "r²SCAN single point with independent-particle optics (14 atoms, 72 k-points, 36-point k-mesh for the optics, 106 bands, k·p interpolation between the k-points): 39 s on 4 vCPUs (Intel Xeon).", "r²SCAN single point with independent-particle optics (14 atoms, 72 k-points, 1 k-point for the optics, 29 empty bands): 16 s on 4 vCPUs (Intel Xeon).", "Together these used 6.6 vCPU-minutes."]}}